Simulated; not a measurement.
{"formula": "KVBrCl6", "space_group": "C2", "property": "band gap", "method": {"name": "HSE06, without phonons or spin–orbit coupling", "program": "dft", "known_error": "In our tests on 44 magnetic insulators of 3d metals, HSE06 missed the measured gap, mostly an edge of absorption, by 0.7 eV on average, and was usually too wide."}, "notes": ["The least direct gap is taken within one spin.", "HSE06 can hold up moments and open a false gap in a compound that is really a metal, as many with one d electron or a mixed valence are.", "Coordinates of k are in the reciprocal axes of the conventional cell.", "The remaining notes are on the crystal's structure and ground state.", "r²SCAN+rVV10 can choose the wrong magnetic order, or give one to a crystal that really has none."], "caution": "The crystal's structure or ground state is in some doubt; see the notes after the results.", "structure": {"cell": {"a": 7.44, "b": 13.056, "c": 5.814, "beta": 113.3}, "sites": [["K", "2a", 0, 0, 0], ["V", "2a", 0, 0.6563, 0], ["Br", "2b", 0, 0.2986, 0.5], ["Cl", "4c", 0.1503, 0.8014, 0.3146], ["Cl", "4c", 0.1725, 0.5399, 0.283], ["Cl", "4c", 0.2386, 0.6909, 0.8746]], "relaxed_in": "r²SCAN+rVV10", "starting_structure": "a calculated one from the Alexandria database"}, "values": {"band_gap_eV": 2.35, "gap_type": "indirect, but nearly direct", "valence_top_at": "zone-boundary point k = (0, 0, 0.5)", "conduction_bottom_at": "zone-boundary point k = (0, 1, 0)", "least_direct_gap_eV": 2.36, "least_direct_gap_at": "zone-boundary point k = (0, 0, 0.5)"}, "ground_state": {"method": "r²SCAN+rVV10", "program": "dft", "energy_above_hull_meV_per_atom": 56, "band_gap_eV": 0.68, "magnetic_order": "ferromagnetic", "kind_of_order_is_decided_in_this_method": false}, "notes_on_the_results": {"notes": ["Both edges belong to the majority spin.", "The remaining notes are on the crystal's structure and ground state.", "The magnetic order is undecided, since the lowest states are too close to rank with confidence."]}, "run_times": {"this_property": ["HSE06 single point with band energies (9 atoms, 36 k-points, bands at 5 k-points, spin-polarised): 58 s on 16 vCPUs (Intel Xeon)."]}}